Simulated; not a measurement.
{"formula": "Mg4PtSi2", "space_group": "R-3m", "property": "Bader charges", "method": {"name": "r²SCAN, with Bader's analysis of the density", "program": "our DFT code", "known_error": "In our tests on over 100 crystals, our DFT code's and VASP's mean charges of an element differed by 0.01 e in the median, and by about 0.3 e at most, in perchlorates, where our DFT code's match a calculation with all the electrons."}, "notes": ["Sites are numbered by element in the order of the structure's list, and are given only where an element's atoms differ by 0.05 e or more.", "A Bader charge is not an oxidation state: in a salt it's usually smaller, and in an alloy it also counts how the atoms share the space.", "Our own script averages the atoms' charges, and gives any maximum of the density on a bond between two like atoms of a non-metal or metalloid to those atoms.", "Electrons between the atoms, as in an electride, count as an atom's unless the density has a maximum there.", "The values leave out spin–orbit coupling."], "values": {"mean_charges_e": {"Mg": 1.55, "Pt": -2.48, "Si": -1.87}, "charges_of_unlike_sites_e": {"Mg1": 1.52, "Mg2": 1.59}, "mean_basin_volumes_Å3": {"Mg": 7.1, "Pt": 36.6, "Si": 38.1}}, "structure": {"cell": {"a": 4.397, "c": 25.255}, "sites": [["Mg", "6c", 0, 0, 0.2023], ["Mg", "6c", 0, 0, 0.3769], ["Pt", "3a", 0, 0, 0], ["Si", "6c", 0, 0, 0.0938]], "relaxed_in": "r²SCAN", "starting_structure": "a calculated one from the Alexandria database"}, "ground_state": {"method": "r²SCAN", "program": "our DFT code", "energy_above_hull_meV_per_atom": 106, "magnetic_order": "none"}, "run_times": {"this_property": ["Our DFT code, r²SCAN single point with Bader charges (7 atoms, 722 k-points): 24 s on 4 vCPUs (Intel Xeon)."]}}